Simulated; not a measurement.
{"formula": "InP2S6", "space_group": "R3", "property": "one free layer's structure and bands, and the energy to peel it off the crystal", "method": {"name": "r²SCAN+rVV10", "program": "dft", "known_error": "Layers with moments or a Hubbard U are all but untested against measurement, and in our tests of r²SCAN+rVV10 on others its exfoliation energies lay within the wide scatter of measurements for three crystals and 35% under the one measurement for a fourth, and of gapless layers only graphene has been compared, whose work function it put 0.3 eV too low."}, "notes": ["The layer's values leave out spin–orbit coupling.", "The free layer keeps the order of spins that it has within the crystal, and no other was tried.", "r²SCAN can give a metal moments that the real one lacks, so the layer's may be false, and so may the bands that it has with them.", "The shortest contact between the crystal's layers is S–S.", "The layer was relaxed with about 14 Å of vacuum between its images, keeping its symmetry, and wasn't tested for distortions or unstable vibrations. Its cell is converged to about 0.3% by its stress, with any steps made between relaxations in fixed cells.", "The space group and the ground state are the bulk crystal's, as are the sizes of the errors in the later notes, though their warnings about the method hold for the layer too."], "caution": "The crystal's structure or ground state is in some doubt; see the notes after the results.", "structure": {"free_layer": {"layer_group_in_its_standard_setting": "p312", "cell": {"a": 6.021, "b": 6.021, "gamma": 120.0}, "columns": ["element", "x", "y", "height_Å"], "atoms": [["In", 0.0, 0.0, 0.0], ["P", 0.3333, 0.6667, -1.126], ["P", 0.3333, 0.6667, 1.126], ["S", 0.0127, 0.6688, -1.682], ["S", 0.3312, 0.3439, -1.682], ["S", 0.6561, 0.9873, -1.682], ["S", 0.0127, 0.3439, 1.682], ["S", 0.3312, 0.9873, 1.682], ["S", 0.6561, 0.6688, 1.682]], "relaxed_in": "r²SCAN+rVV10"}, "bulk_crystal": {"cell": {"a": 6.021, "c": 19.499}, "sites": [["In", "3a", 0, 0, 0], ["P", "3a", 0, 0, 0.2743], ["P", "3a", 0, 0, 0.391], ["S", "9b", 0.0094, 0.3453, 0.0851], ["S", "9b", 0.0111, 0.6677, 0.9136]], "relaxed_in": "r²SCAN+rVV10", "starting_structure": "a calculated one from the Alexandria database"}}, "values": {"exfoliation_energy_meV_per_Å2": 16.1, "exfoliation_energy_meV_per_atom": 56, "layer_band_gap_eV": 0.0, "layer_states_at_fermi_level_per_eV_per_atom": 0.61, "layer_work_function_eV": 6.7, "layer_magnetic_order": "ferromagnetic", "layer_net_moment_μB_per_formula_unit": 0.91, "layer_thickness_between_outermost_nuclei_Å": 3.36, "layer_strain_when_freed_percent": 0.0, "layer_spacing_in_the_crystal_Å": 6.5, "shortest_contact_between_layers_Å": 3.72}, "ground_state": {"method": "r²SCAN+rVV10", "program": "dft", "energy_above_hull_meV_per_atom": 91, "magnetic_order": "ferromagnetic", "kind_of_order_is_decided_in_this_method": false}, "notes_on_the_results": {"notes": ["The remaining notes are on the crystal's structure and ground state.", "The magnetic order is undecided, since the lowest states are too close to rank with confidence. DFT often gives a metal weak moments that the real one lacks, so this one's may not be real."]}, "run_times": {"this_property": ["r²SCAN+rVV10 single point, 7 runs (9 atoms, spin-polarised): from 10 s (81 k-points, cell with vacuum) to 61 s (810 k-points) on 16 vCPUs (AMD EPYC), summing to 4.5 min.", "r²SCAN+rVV10 relaxation in a fixed cell, 2 runs (9 atoms, 81 k-points, spin-polarised, cell with vacuum, 5 steps): 15 to 17 s each on 16 vCPUs (AMD EPYC).", "r²SCAN+rVV10 single point with band energies, 3 runs (9 atoms, 81 k-points, spin-polarised, cell with vacuum): from 24 s (bands at 68 k-points) to 31 s (bands at 168 k-points) on 16 vCPUs (AMD EPYC), summing to 80 s.", "Together these used 1.7 vCPU-hours."]}}